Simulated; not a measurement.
{"formula": "RhPd9Pt2", "space_group": "P4/mmm", "property": "Bader charges", "method": {"name": "r²SCAN, with Bader's analysis of the density", "program": "our DFT code", "known_error": "In our tests on over 100 crystals, our DFT code's and VASP's mean charges of an element differed by 0.01 e in the median, and by about 0.3 e at most, in perchlorates, where our DFT code's match a calculation with all the electrons."}, "notes": ["Sites are numbered by element in the order of the structure's list, and are given only where an element's atoms differ by 0.05 e or more.", "A Bader charge is not an oxidation state: in a salt it's usually smaller, and in an alloy it also counts how the atoms share the space.", "Our own script averages the atoms' charges, and gives any maximum of the density on a bond between two like atoms of a non-metal or metalloid to those atoms.", "Electrons between the atoms, as in an electride, count as an atom's unless the density has a maximum there.", "The values leave out spin–orbit coupling.", "The remaining notes are on the crystal's structure and ground state.", "The magnetic orders were compared without spin–orbit coupling, which is strong on Rh, and can change which is lowest.", "r²SCAN can give a metal moments that are too large, or that the real one lacks, and can choose the wrong order."], "values": {"mean_charges_e": {"Rh": 0.13, "Pd": 0.04, "Pt": -0.24}, "charges_of_unlike_sites_e": {"Pd1": -0.02, "Pd2": 0.08, "Pd3": 0.07, "Pd4": 0.02}, "mean_basin_volumes_Å3": {"Rh": 14.8, "Pd": 14.5, "Pt": 16.9}}, "structure": {"cell": {"a": 3.906, "c": 11.742}, "sites": [["Rh", "1a", 0, 0, 0], ["Pd", "1c", 0.5, 0.5, 0], ["Pd", "2e", 0, 0.5, 0.5], ["Pd", "2h", 0.5, 0.5, 0.3313], ["Pd", "4i", 0, 0.5, 0.164], ["Pt", "2g", 0, 0, 0.3335]], "relaxed_in": "r²SCAN", "starting_structure": "a calculated one from the Alexandria database"}, "ground_state": {"method": "r²SCAN", "program": "our DFT code", "energy_above_hull_meV_per_atom": 27, "magnetic_order": "ferromagnetic"}, "run_times": {"this_property": ["Our DFT code, r²SCAN single point with Bader charges (12 atoms, 648 k-points, spin-polarised): 40 s on 16 vCPUs (Intel Xeon)."]}}